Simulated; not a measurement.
{"formula": "Li2CrPoO6", "space_group": "R3", "property": "refractive index and optical absorption", "method": {"name": "r²SCAN by independent particles, moved to HSE06's gap, without excitons, local fields, phonons or spin–orbit coupling", "program": "dft", "known_error": "In our tests on 54 crystals with direct gaps over 1.2 eV, it missed the refractive index measured below the gap by 3% on average, while Abbe numbers were about a quarter too high, and absorption near the edge was often only half the measured."}, "notes": ["If p, d or f levels of Po form a band edge, spin–orbit coupling mixes them, which can brighten a weak or forbidden transition, though not one that parity forbids.", "The chromate ion also absorbs light below this gap, by an excitation within the ion, so the gap is no edge of absorption. The onsets and the Abbe number are then too high, and the index too low.", "The onsets share the error of HSE06's gap. We have no test on chromates, and in our tests on 35 oxides of other early transition metals with wide gaps, HSE06 lay 1.0 eV above the measured edge of absorption on average.", "Coordinates of k are in the reciprocal axes of the conventional cell.", "The remaining notes are on the crystal's structure and ground state.", "Nearly all the compounds of Po from which the hull is built are copies of like elements' compounds, so a missing competing phase is likelier than usual."], "caution": "Some of these results are doubtful; see the notes after them.", "structure": {"cell": {"a": 5.175, "c": 14.423}, "sites": [["Li", "3a", 0, 0, 0], ["Li", "3a", 0, 0, 0.4781], ["Cr", "3a", 0, 0, 0.2015], ["Po", "3a", 0, 0, 0.7089], ["O", "9b", -0.0065, 0.287, 0.2486], ["O", "9b", 0.0414, 0.6633, 0.7652]], "relaxed_in": "r²SCAN", "starting_structure": "a guess, made by putting other elements into another crystal's structure, with its cell estimated from like compounds, by learned potentials and a fit to DFT's volumes"}, "values": {"refractive_index_at_long_wavelengths": 2.56, "electronic_permittivity": 6.57, "refractive_index_at_589_nm": 2.98, "refractive_index_at_589_nm_by_polarisation": {"across c": 3.14, "along c": 2.63}, "birefringence_at_long_wavelengths": 0.346, "birefringence_at_589_nm": 0.507, "abbe_number": null, "onset_of_direct_absorption_at_1_per_μm_eV": 2.58, "onset_above_band_gap_eV": 0.14, "onset_of_direct_absorption_at_10_per_μm_eV": 2.59, "direct_absorption_at_589_nm_per_μm": 0, "efficiency_of_an_ideal_solar_cell_0.5_μm_thick_by_direct_absorption_percent": 10.3}, "ground_state": {"method": "r²SCAN", "program": "dft", "energy_above_hull_meV_per_atom": 177, "magnetic_order": "none", "kind_of_order_is_decided_in_this_method": false}, "notes_on_the_results": {"notes": ["Every transition is moved up by 0.81 eV, which makes the least direct gap 2.58 eV, as in HSE06. The band gap in HSE06 is 2.44 eV, and without phonons nothing is absorbed between the two.", "The transition across r²SCAN's least direct gap, at a point near k = (0.11, 0.24, 0), is weak: its Kane energy 2|p|²/m is 0.24 eV, as a mean over polarisations (0.22 across c and 0.29 along c). The first transition at that point whose mean Kane energy is 1 eV or more lies 2.25 eV higher. But absorption is strong just above that gap, so the transition across the least direct gap doesn't describe the edge.", "Up to 10 eV, the mean ε₂, smoothed by 0.1 eV, has 5 peaks, of which the lowest in energy and the most prominent are 11 at 2.7 eV, 6.8 at 3.8 eV, 6.1 at 4.9 eV and 7.5 at 7.2 eV.", "The mean index rises by 1.2263 from 656 to 486 nm, for an Abbe number of 1.6, which doesn't count, since the crystal absorbs at or near those wavelengths.", "Sunlight (AM1.5G) offers 7.0 mA/cm² above the band gap of 2.44 eV, of which a film 500 nm thick on a mirror, with no reflection at its front, absorbs 5.2 by direct transitions. With only the radiative loss of a perfect absorber with that gap, a film's efficiency would be 10.3%.", "Spin–orbit coupling, which is left out, narrows the least direct gap by 0.08 eV, and may move the onsets by as much.", "The remaining notes are on the crystal's structure and ground state.", "The crystal's relaxation moved far from the starting structure.", "A rougher run with a net moment of 1 μB held in the primitive cell lay 33 meV per atom lower, so a state with moments probably lies lower.", "Spin–orbit coupling narrows the gap in r²SCAN little, if at all. In our tests on such compounds of Pb, Bi or Po, that gap was typically 20 to 30% narrower than HSE06's, which may itself be too wide."]}, "run_times": {"this_property": ["HSE06 single point with band energies (10 atoms, 98 k-points, bands at 7 k-points): 54 s on 16 vCPUs (Intel Xeon).", "r²SCAN single point with independent-particle optics, 2 runs (10 atoms, 196 k-points): 33 s (1 k-point for the optics, 20 empty bands) and 4.8 min (32 empty bands, k·p interpolation between the k-points) on 4 vCPUs (Intel Xeon).", "Together these used 36 vCPU-minutes."]}}